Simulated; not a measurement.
{"formula": "PrCd", "space_group": "Pm-3m", "property": "orbital make-up of the electronic states", "method": {"name": "r²SCAN, with Löwdin's projections of the states", "program": "our DFT code", "known_error": "In our tests on 61 crystals, our DFT code and VASP agreed within 0.05 eV on a centre and 1 point on a share nine times in ten, but another choice of orbitals often changes a share by 10 to 60% of itself, and typically moves a centre by 0.1 eV, or by 0.3 for an early metal's d and 0.7 for a metal's p."}, "notes": ["Our DFT code projects the states on free atoms' orbitals, made orthogonal by Löwdin's method, and our own script averages over energy, so counts and shares are approximate.", "A shell's centre is the mean energy of the middle 80% of its filled states, over all its element's atoms, and its marks are the means around their 10% and 90% points. Its count includes its share of the bonds, so a formally empty shell has one too.", "In our tests against measurement (in arXiv:1505.05245 and arXiv:2007.11150), r²SCAN put the d states of Zn and Cd 1.6 to 3.2 eV too high.", "Energies are from the Fermi level, and states are counted down to −17 eV. A shell may have gaps between its marks, so its centre is a mean and needn't be a level. Weight in a distant band can pull a mark far out, and the centre too.", "Densities of states are of both spins, and are converged to about 5%, except beside narrow peaks and in dips. Those at the Fermi level are averaged over about 0.1 eV, so beside a steep edge they take in its tail.", "The rest of the states lies in shells that aren't named, such as most elements' outer s, or in no orbital, as between the atoms. Most metals' empty p shells aren't projected on, so their neighbours' counts and shares take in part of that weight.", "The d shell of Pr is wide enough to take in part of the neighbours' states, so its weight in the filled states and at the Fermi level can be too high.", "The remaining notes are on the crystal's structure and ground state.", "Pr is calculated as trivalent, with its 4f electrons held in the core, so their moment and levels are left out. Its PAW file is pslibrary's, regenerated with an added f projector that was set by agreement with VASP."], "caution": "The crystal's structure or ground state is in some doubt; see the notes after the results.", "values": {"filled_shells": {"Pr 5d": {"electrons_per_atom": 2.6, "centre_eV": -1.36, "lower_mark_eV": -4.1, "upper_mark_eV": -0.2}, "Cd 4d": {"electrons_per_atom": 9.9, "centre_eV": -8.92, "lower_mark_eV": -9.0, "upper_mark_eV": -8.8}}, "states_at_the_fermi_level_per_eV_per_atom": 0.88, "mean_states_per_eV_per_atom_in_ranges_from_the_fermi_level": {"−1.5 to 0 eV": 0.84, "−0.3 to 0 eV": 0.97, "0 to 0.3 eV": 0.77, "0 to 1.5 eV": 0.8}, "shares_at_the_fermi_level_percent": {"Pr 5d": 75, "Cd 4d": 1, "the rest": 24}, "states_at_the_fermi_level_per_eV_per_atom_of_its_element": {"Pr 5d": 1.32, "Cd 4d": 0.012}}, "structure": {"cell": {"a": 3.871}, "sites": [["Pr", "1a", 0, 0, 0], ["Cd", "1b", 0.5, 0.5, 0.5]], "relaxed_in": "r²SCAN", "starting_structure": "a measured one from the Crystallography Open Database"}, "ground_state": {"method": "r²SCAN", "program": "our DFT code", "energy_above_hull_meV_per_atom": 0, "magnetic_order_without_4f_moments": "ferromagnetic"}, "notes_on_the_results": {"notes": ["Within 1.5 eV of the Fermi level the density of states, per eV and atom and averaged over about 0.1 eV, is highest (1.32) at the upper end of that range. Within 1.5 eV of the Fermi level it is lowest (0.54) at the lower end of that range.", "The remaining notes are on the crystal's structure and ground state.", "DFT often gives a metal weak moments, outside its 4f shells, that the real one lacks, so this one's may not be real."]}, "run_times": {"this_property": ["Our DFT code, r²SCAN single point with density of states (2 atoms, 9×9×9 k-mesh, 17×17×17 k-mesh for the density of states, spin-polarised): 11 s on 4 vCPUs (AMD EPYC)."]}}